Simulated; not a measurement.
{"formula": "MgSO3", "space_group": "R-3", "property": "relaxed structure and formation energy", "method": {"name": "r²SCAN", "program": "dft", "known_error": "On oxides and halides in our tests, it missed measured formation enthalpies by 0.07 eV per atom and volumes by 1% on average. Its competing phases and elements may have used one too. Put on one zero, their energies agreed within 0.13 meV per atom in nine of ten, but about one magnetic run in fifty ended in another state."}, "notes": ["A learned potential took the relaxation's first steps, and DFT finished it. No distortion of lower symmetry was looked for, except any that an order of spins or orbitals brings, so the crystal may be unstable against one.", "The hull is built from a list of measured and predicted phases of these elements, in the same method. Most of those were relaxed by a learned potential and then loosely by DFT, which in a few left the potential's cell as it was.", "A label such as O1 counts that element's sites, in the structure's order.", "The formation energy is relative to hcp Mg, orthorhombic S₈ and O₂ molecules.", "The relaxed crystal is itself among the listed phases, one from the Materials Project.", "The gap in r²SCAN is typically 20 to 30% too narrow, by our tests."], "caution": "Some of these results are doubtful; see the notes after them.", "structure": {"cell": {"a": 12.589, "c": 7.743}, "sites": [["Mg", "18f", 0.0439, 0.2721, 0.0852], ["S", "18f", 0.0129, 0.1687, 0.6961], ["O", "18f", 0.0163, 0.7341, 0.3721], ["O", "18f", 0.0402, 0.8551, 0.1191], ["O", "18f", 0.0891, 0.8469, 0.7259]], "relaxed_in": "r²SCAN", "before_relaxation": {"source": "a calculated one from the Materials Project", "space_group": "R-3", "cell": {"a": 12.732, "c": 7.825}, "sites": [["Mg", "18f", 0.0449, 0.2717, 0.086], ["S", "18f", 0.0125, 0.1697, 0.6953], ["O", "18f", 0.0169, 0.7327, 0.3695], ["O", "18f", 0.0392, 0.8559, 0.1199], ["O", "18f", 0.0896, 0.8477, 0.7229]]}}, "values": {"formation_energy_eV_per_atom": -2.018, "energy_above_hull_meV_per_atom": 76, "cohesive_energy_eV_per_atom": 4.66, "band_gap_eV": 5.32, "gap_is_direct": false, "least_direct_gap_eV": 5.35, "density_g_per_cm3": 2.94, "volume_Å3_per_atom": 11.81, "magnetic_order": "none", "dimensions_of_bonding": 3, "is_polar": false, "nearest_neighbours_Å": {"S–O": 1.54, "Mg–O": 2.07}, "neighbours": {"Mg": "6 O at 2.07 to 2.16 Å [MgO₆ octahedron, angles 75 to 110°]", "S": "3 O (2 at 1.54 and 1 at 1.55 Å)", "O1": "1 S at 1.54 Å and 2 Mg at 2.07 and 2.12 Å", "O2": "1 S at 1.54 Å and 2 Mg at 2.07 and 2.12 Å", "O3": "1 S at 1.55 Å and 2 Mg at 2.14 and 2.16 Å"}, "shortest_distances_of_other_pairs_Å": {"Mg–Mg": 3.26}, "lowest_mixture_of_other_formulas": [{"formula": "MgSO4", "space_group": "Cmcm", "share_of_atoms": 0.8, "formation_energy_eV_per_atom": -2.123, "structure_is_from": "the Materials Project"}, {"formula": "MgO", "space_group": "Fm-3m", "share_of_atoms": 0.133, "formation_energy_eV_per_atom": -2.973, "structure_is_from": "the Materials Project"}, {"formula": "S", "share_of_atoms": 0.067}], "energy_above_that_mixture_meV_per_atom": 76}, "measured": ["Measured on MgSO3 (phase not stated): formation enthalpy -241 kcal/mol (298 K).", "Measured on MgSO3 (phase not stated): formation enthalpy -1007.8 kJ/mol (298 K)."], "notes_on_the_results": {"notes": ["Through its 6 O, Mg shares edges with 2 Mg, and corners with 2 Mg (Mg–O–Mg 111°) and 6 S. Through its 3 O, S shares corners with 6 Mg.", "Learned potentials relaxed some other structures of this formula and put them higher, and DFT didn't calculate them, so one may still be lower. The nearest is in space group P2_1/c, and is estimated to lie about 15 meV per atom higher.", "No moments survive from a start with parallel spins.", "The band gap is indirect, from the zone-boundary point k = (0.5, 0, 0.5) to a point near k = (0, 0.67, 0.5). The least direct gap lies at the zone-boundary point k = (0.5, 0, 0.5). Here k is in the reciprocal axes of the conventional cell."]}, "run_times": {"relaxation_and_ground_state": ["The learned potential PET-MAD, first guess at the structure, which DFT may not use (30 atoms): 17 s on 4 vCPUs (AMD EPYC).", "r²SCAN single point (30 atoms, 3×3×3 k-mesh, spin-polarised): 4 s on 16 vCPUs (AMD EPYC).", "r²SCAN single point (30 atoms, 5×5×5 k-mesh): 10 s on 4 vCPUs (AMD EPYC 9R45).", "r²SCAN relaxation (30 atoms, 3×3×3 k-mesh, 6 steps): 20 s on 4 vCPUs (Intel Xeon Platinum 8488C).", "r²SCAN single point with band energies (30 atoms, 3×3×3 k-mesh, bands at 52 k-points): 15 s on 4 vCPUs (AMD EPYC 9R45).", "r²SCAN single point with band energies (30 atoms, 3×3×3 k-mesh, bands at 48 k-points): 8 s on 16 vCPUs (AMD EPYC).", "Together these used 7.3 vCPU-minutes."]}}